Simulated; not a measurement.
{"formula": "PtSiSb", "space_group": "Pbca", "property": "effective masses", "method": {"name": "r²SCAN without spin–orbit coupling or phonons, as the bare bands' conductivity masses, averaged over each edge's carriers at 300 K", "program": "The DFT code and BoltzTraP2 26.3.1"}, "notes": ["A carrier's mass is the harmonic mean over directions.", "The distance to the next band is the least at one k-point, among the states within 0.1 eV of the edge.", "Coordinates of k are in the reciprocal axes of the conventional cell."], "caution": "Some of these results are doubtful; see the notes after them.", "values": {"electron_mass_mₑ": 0.65, "electron_masses_by_direction_mₑ": {"along a": 0.39, "along b": 0.71, "along c": 1.5}, "electron_density_of_states_mass_mₑ": 1.1, "effective_density_of_conduction_states_at_300_K_per_cm3": 2.8e+19, "conduction_bottom_at": "near k = (0, 0, 0.33)", "distance_to_the_next_conduction_band_eV": 0.0, "hole_mass_mₑ": 0.25, "hole_masses_by_direction_mₑ": {"along b": 0.22, "along c": 0.25, "along a": 0.28}, "hole_density_of_states_mass_mₑ": 0.79, "effective_density_of_valence_states_at_300_K_per_cm3": 1.7e+19, "valence_top_at": "near k = (0, 0.21, 0.21)", "distance_to_the_next_valence_band_eV": 0.1}, "structure": {"cell": {"a": 6.358, "b": 6.375, "c": 11.552}, "sites": [["Pt", "8c", 0.0114, 0.1188, 0.1064], ["Si", "8c", 0.1449, 0.7344, 0.5739], ["Sb", "8c", 0.1161, 0.0066, 0.3271]], "relaxed_in": "r²SCAN", "starting_structure": "a measured one from the Crystallography Open Database"}, "ground_state": {"method": "r²SCAN", "program": "dft", "energy_above_hull_meV_per_atom": 0, "magnetic_order": "none"}, "notes_on_the_results": {"notes": ["The gap of these bands, 0.21 eV, is well under HSE06's with spin–orbit coupling, 0.41, so a light band's mass is probably too light.", "The remaining notes are on the crystal's structure and ground state.", "The ground state's band edges weren't searched for again with spin–orbit coupling, so its gap with that may be too wide.", "Without spin–orbit coupling, a narrow gap in r²SCAN of a compound of Sb, Te, Hg or Tl can be too wide as well as too narrow."], "on_the_method": {"known_error": "These bands' gap is far from HSE06's, which our tests don't cover, and a light band's mass can then be off by a factor of two or more."}}, "run_times": {"this_property": ["r²SCAN single point with band energies, 7 runs (24 atoms, 75 k-points): from 10 s (bands at 2 k-points) to 69 s (bands at 320 k-points) on 16 vCPUs (AMD EPYC), summing to 4.5 min.", "BoltzTraP2, band interpolation and Boltzmann transport (24 atoms, 7 bands, 675 irreducible k-points): 15 s on 4 vCPUs (AMD EPYC).", "Together these used 72 vCPU-minutes."]}}